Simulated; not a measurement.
{"formula": "Li4Dy3TmS8", "space_group": "R-3m", "property": "refractive index and optical absorption", "method": {"name": "r²SCAN by independent particles, moved to HSE06's gap, without excitons, local fields, phonons or spin–orbit coupling", "program": "our DFT code", "known_error": "We have no test with 4f electrons held in the core, and in our tests on 54 other crystals with direct gaps over 1.2 eV, it missed the refractive index measured below the gap by 3% on average."}, "notes": ["The 4f electrons of Dy and Tm are held in the core, so every transition from or to them is missing, and the real crystal can absorb light below these onsets.", "The onsets share the error of HSE06's gap. In our tests on six semiconductors with 4f electrons in the core, HSE06's gap was narrower than the measured one, mostly an edge of absorption, by 0.35 eV on average and by up to 0.6.", "The remaining notes are on the crystal's structure and ground state.", "Dy and Tm are calculated as trivalent, with their 4f electrons held in the core, so those moments and levels are left out. Their PAW files are pslibrary's, regenerated with an added f projector that was set by agreement with VASP.", "Tm's empty 4f level may really lie below the conduction band, and narrow the gap.", "The gap in r²SCAN is usually too narrow, unless a real 4f level lies inside it."], "structure": {"cell": {"a": 7.778, "c": 18.494}, "sites": [["Li", "3a", 0, 0, 0], ["Li", "9e", 0.5, 0, 0], ["Dy", "9d", 0.5, 0, 0.5], ["Tm", "3b", 0, 0, 0.5], ["S", "6c", 0, 0, 0.25], ["S", "18h", 0.1651, 0.8349, 0.5828]], "relaxed_in": "r²SCAN", "starting_structure": "a calculated one from the Alexandria database"}, "values": {"refractive_index_at_long_wavelengths": 2.33, "electronic_permittivity": 5.42, "refractive_index_at_589_nm": 2.45, "refractive_index_at_589_nm_by_polarisation": {"across c": 2.48, "along c": 2.37}, "birefringence_at_long_wavelengths": 0.097, "birefringence_at_589_nm": 0.119, "abbe_number": 15, "onset_of_direct_absorption_at_1_per_μm_eV": 3.86, "onset_above_band_gap_eV": 1.01, "onset_of_direct_absorption_at_10_per_μm_eV": 3.93, "direct_absorption_at_589_nm_per_μm": 0, "efficiency_of_an_ideal_solar_cell_0.5_μm_thick_by_direct_absorption_percent": 0.2}, "ground_state": {"method": "r²SCAN", "program": "our DFT code", "energy_above_hull_meV_per_atom": 1, "magnetic_order_without_4f_moments": "none"}, "notes_on_the_results": {"notes": ["Every transition is moved up by 0.51 eV, which makes the least direct gap 2.86 eV, as in HSE06. That is also its band gap, to within 0.02 eV. The calculated cell is nearly 4 copies of a smaller one, whose bands it folds together, so the least direct gap here may be an indirect gap of that smaller cell.", "The transition across r²SCAN's least direct gap, at Γ in this cell's folded zone, is forbidden or nearly so: its Kane energy 2|p|²/m is under 0.01 eV. The first transition at that point whose mean Kane energy is 1 eV or more lies 1.04 eV higher.", "Direct absorption that is under 1 per μm, but can still matter in a thick piece, begins at the least direct gap of 2.86 eV.", "The polarisations' onsets lie close together: their spread, from where one reaches 1 per μm to where all do, is 0.01 eV.", "Up to 10 eV, the mean ε₂, smoothed by 0.1 eV, has peaks of 9.5 at 4.6 eV and 10 at 7.1 eV.", "Sunlight (AM1.5G) offers 2.7 mA/cm² above the band gap of 2.85 eV, of which a film 500 nm thick on a mirror, with no reflection at its front, absorbs 0.1. With only the radiative loss of a perfect absorber with that gap, a film's efficiency would be 0.2%."]}, "run_times": {"this_property": ["Our DFT code, HSE06 single point with band energies (16 atoms, 3×3×3 k-mesh, bands at 3 k-points): 2.8 min on 16 vCPUs (Intel Xeon).", "Our DFT code, r²SCAN single point with independent-particle optics (16 atoms, 4×4×4 k-mesh, 135 bands, k·p interpolation between the k-points): 2.2 min on 4 vCPUs (Intel Xeon).", "Our DFT code, r²SCAN single point with independent-particle optics (16 atoms, 4×4×4 k-mesh, 1 k-point for the optics, 46 empty bands): 17 s on 4 vCPUs (Intel Xeon).", "Together these used 54 vCPU-minutes."]}}